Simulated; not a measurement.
{"series": "Al(hfac)I2* (hfac is hexafluoroacetylacetonate, C5HO2F6), on the clean faces of conductors", "what_changes": "the face", "about": "These values are gathered from the members' own records, and the series may have further members that aren't given here. A pair of members is compared in the methods that have both. The methods disagree on it if two put it in opposite orders, each by more than any stated margin, and it's otherwise too close to tell if one is within that margin. Signs are counted likewise. A percentage is null where the mean size is within the margin. Agreement between methods doesn't show that they're right.", "quantities": [{"quantity": "the energy of Al(hfac)I2(g) → Al(hfac)I2*, in eV", "methods_and_checks": ["Plane-wave PAW DFT. rev-vdW-DF2 made the structures and vibrations, from starts that learned potentials proposed, and r²SCAN+rVV10, optB88-vdW and RPBE are single points on those structures. optB88-vdW is close kin to rev-vdW-DF2, so their agreement shows little, and RPBE has no dispersion, so it binds large fragments too weakly. A star marks what is adsorbed. Each fragment is alone in its cell on a clean face, where a film that grows is crowded and rough. Energies are electronic, with no zero-point energy unless they say so. Against 9 binding energies of H, O and small molecules on Ru, Rh and Ir, derived from measurements, the mean absolute error was 0.33 eV (29% of the mean size) in rev-vdW-DF2, 0.49 (43%) in r²SCAN+rVV10, 0.33 (29%) in optB88-vdW and 0.29 (25%) in RPBE. In rev-vdW-DF2, all of them were too strong. RPBE's error is mostly that of NH₃ and two alkanes, which it binds too weakly or not at all. In rev-vdW-DF2, 7 differences between them of over 0.2 eV (0.61 on average) were 25% off, and 100% had the right sign. So rev-vdW-DF2 missed our pass mark (0.2 eV and 25%, with differences under 50% off and 85% right in sign). Trends between faces are barely tested. No measured case had a halogen, a precursor or a large ligand, or was on Mo or a compound. In all 26 whole reactions that were checked against tabulated enthalpies (of metal halides, carbonyls and RuO₄), all four methods put the way from the gaseous precursor to the film too far uphill, by a mean 1.6 to 1.9 eV a molecule (47% to 57% of the mean size). Their spread doesn't show this error, and how it's shared among the steps is unknown."], "members": [{"member": "η₂-CuAl(001)", "rev-vdW-DF2": -2.95, "r²SCAN+rVV10": -3.18, "optB88-vdW": -3.23, "RPBE": -0.79}, {"member": "θ-CuAl₂(001)", "note": "In DFT 2 of its 4 starts didn't stay whole, and the lowest of those became Al(hfac)I* + I*, so this minimum may be a high and short-lived one, whose energy is no guide to how strongly the face binds it.", "rev-vdW-DF2": -3.0, "r²SCAN+rVV10": -3.09, "optB88-vdW": -3.25, "RPBE": -1.04}, {"member": "θ-CuAl₂(101)", "note": "In DFT 1 of its 4 starts didn't stay whole, and the lowest of those became Al(hfac)I* + I*, so this minimum may be a high and short-lived one, whose energy is no guide to how strongly the face binds it.", "rev-vdW-DF2": -1.88, "r²SCAN+rVV10": -2.07, "optB88-vdW": -2.06, "RPBE": 0.12}], "agreement": {"margin": 0.05, "all methods but RPBE": {"on_each_member's_sign": {"agree": 3, "disagree": 0}, "on_each_pair's_order": {"agree": 2, "disagree": 0, "too_close_to_tell": 1}}, "all methods": {"on_each_member's_sign": {"agree": 2, "disagree": 1}, "on_each_pair's_order": {"agree": 2, "disagree": 1}}, "r²SCAN+rVV10 against rev-vdW-DF2": {"on_each_member's_sign": {"agree": 3, "disagree": 0}, "on_each_pair's_order": {"agree": 2, "disagree": 0, "too_close_to_tell": 1}, "mean_difference": -0.17, "mean_absolute_difference_as_percent_of_the_mean_size": 6.5, "mean_absolute_difference_in_changes_between_members_as_percent_of_their_mean_size": 12.5}, "optB88-vdW against rev-vdW-DF2": {"on_each_member's_sign": {"agree": 3, "disagree": 0}, "on_each_pair's_order": {"agree": 2, "disagree": 0, "too_close_to_tell": 1}, "mean_difference": -0.237, "mean_absolute_difference_as_percent_of_the_mean_size": 9.1, "mean_absolute_difference_in_changes_between_members_as_percent_of_their_mean_size": 8.9}, "RPBE against rev-vdW-DF2": {"on_each_member's_sign": {"agree": 2, "disagree": 1}, "on_each_pair's_order": {"agree": 2, "disagree": 0, "too_close_to_tell": 1}, "mean_difference": 2.04, "mean_absolute_difference_as_percent_of_the_mean_size": 78.2, "mean_absolute_difference_in_changes_between_members_as_percent_of_their_mean_size": 17.9}}}]}